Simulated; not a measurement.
{"formula": "CaF2", "space_group": "Fm-3m", "property": "point defect", "of": {"defect": "interstitial F"}, "method": {"name": "HSE06 supercell at one k-point, with the atoms relaxed from where r²SCAN left them after a search in PBEsol, and corrected for its size, with r²SCAN's changes of energy in a larger supercell of 117 atoms", "program": "VASP 6.6.1, with our DFT code for the band gap and the permittivities, and pydefect 0.10.1 for the correction", "known_error": "This sort of defect wasn't checked systematically, but donors' levels deeper than 0.1 eV were 0.3 eV from measured ones on average, and anion vacancies' 0.5 eV; those tests had no larger supercell and no relaxation in the hybrid."}, "notes": ["Charges from +1 to −1 were calculated, in a supercell of 60 atoms whose images lie 10.2 Å apart. There, at one mean-value k-point, away from Γ, VASP relaxed eight defect structures with PBEsol, and then, with r²SCAN, the best at each charge that the defect held. A relaxation stops, often at its first step in the second functional, once it is predicted to gain under 4 meV more in the first or 8 meV in the second, and that gain is counted. One that runs out of steps may have up to 50 meV left. The size correction (after Kumagai and Oba) uses a static permittivity of 7.2.", "Each charge's spin was chosen in PBEsol, at a k-point that splits degenerate levels, so a higher one may be the true one. Only the nearest neighbours are listed, so longer bonds may be left out.", "The remaining notes are on the crystal's structure and ground state.", "The gap of a halide in r²SCAN is typically 25 to 35% too narrow, by our tests."], "caution": "Some of these results are doubtful; see the notes after them.", "structure": {"cell": {"a": 5.44}, "sites": [["Ca", "4a", 0, 0, 0], ["F", "8c", 0.25, 0.25, 0.25]], "relaxed_in": "r²SCAN", "starting_structure": "a measured one from the Crystallography Open Database"}, "values": {"host_band_gap_eV": 9.45, "stable_charges": [1, 0, -1], "transition_levels": [{"charges": "+1/0", "above_valence_band_eV": 0.65, "below_conduction_band_eV": 8.8}, {"charges": "0/-1", "above_valence_band_eV": 1.93, "below_conduction_band_eV": 7.52}], "capture_of_a_carrier": {"charge_before": 0, "captures": "electron", "zero_phonon_line_eV": 7.52, "relaxation_energy_eV": 2.3, "mean_phonon_energy_meV": 45, "huang_rhys_factor": 50.7, "classical_barrier_to_nonradiative_capture_eV": 2.95, "emission_peak_if_radiative_eV": 5.21, "emission_width_at_300_K_eV": 0.91}}, "ground_state": {"method": "r²SCAN", "program": "our DFT code", "energy_above_hull_meV_per_atom": 0, "magnetic_order": "none"}, "notes_on_the_results": {"notes": ["VASP then relaxed the perfect cell and three of the defect's structures in HSE06, on the same lattice. The perfect cell's atoms hardly moved. The valence-band top is the perfect cell's highest level, moved by r²SCAN's step from its k-point to the true top, and the gap of 9.4 eV is HSE06's by our DFT code.", "With r²SCAN, VASP also relaxed the states that are stable or nearly so in a larger supercell, of 117 atoms whose images lie 12.8 Å apart, and corrected them likewise. That changed their energies by −0.01 eV at +1, +0.01 eV at 0 and +0.01 eV at −1. HSE06 wasn't run in that cell, and its energies at those charges are given the same changes.", "As the Fermi level rises through the gap, the defect's charge goes from +1 to 0, then −1. (+1/0) lies 0.65 eV above the valence-band top and 8.80 eV below the conduction-band bottom. (0/−1) lies 1.93 eV above the valence-band top and 7.52 eV below the conduction-band bottom.", "Counting from the valence-band top, the study from r²SCAN's energies, in the same gap, has (+1/0) at 0.81 eV; (0/−1) at 2.04 eV.", "At a charge of −1, it has 8 F at 2.51 Å and 6 Ca at 2.57 to 2.61 Å. At a charge of 0, with one unpaired electron and 68% of the atoms' spin on one F, it has 8 F at 2.22 to 2.48 Å. At a charge of +1, it has 1 F at 1.52 Å, and one F atom has moved 0.7 Å away from it.", "The defect's own relaxation in HSE06 gained 0.18 eV at +1, 0.01 eV at 0 and 0.00 eV at −1.", "At a charge of 0 the defect can capture an electron from the conduction-band bottom, which frees 7.52 eV. The atoms then move, by 3.0 amu^½ Å in mass-weighted distance, and give 2.30 eV to phonons, so the emission peaks at 5.21 eV. Of that relaxation, 0.70 eV is the correction for the cell's size, mostly for the ions' polarisation beyond it. The motion and its forces are only those within the cell. By the forces that set off that motion, the phonons' mean energy is 45 meV, and so the Huang–Rhys factor is 51. That makes the band 0.76 eV wide at half its height in the cold, and 0.91 eV at 300 K. The two states' parabolas cross 3.0 eV up, which is the classical barrier to capture without light. Any error in HSE06's gap passes into these energies. Stiff modes rule the phonons' mean energy, so the Huang–Rhys factor is a lower bound. In our one test, HSE06 put the emission of C in GaN 0.6 eV too low.", "In the study in r²SCAN, the last hole at a charge of +1 is bound hardly more deeply, if at all, than one that traps itself in the perfect crystal, which gains 1.76 eV with its self-interaction avoided. So it may belong or pass to the host, and that charge may not be stable. HSE06 often makes so wide a gap too narrow, by a few tenths of an eV or, in the widest, by over 2 eV, so levels may lie further from one edge or both than is given, and one just inside the true gap may be missed.", "The remaining notes are on the crystal's structure and ground state.", "Only estimates put some other structures of this formula higher, so one may still be lower. They rest partly on a stored DFT result in our DFT code's r²SCAN+rVV10, shifted by a fit to the scale of our DFT code's r²SCAN, and partly on a structure that a learned potential relaxed, and DFT didn't."]}, "run_times": {"this_property": ["Our DFT code, r²SCAN single point (3 atoms, 6×6×6 k-mesh): 3 s on 4 vCPUs (AMD EPYC).", "Our DFT code, HSE06 single point with band energies (3 atoms, 5×5×5 k-mesh, bands at 3 k-points): 5 s on 16 vCPUs (AMD EPYC).", "Our DFT code, r²SCAN single point with band energies (3 atoms, 432 k-points, bands at 4 k-points): 3 s on 4 vCPUs (AMD EPYC).", "Our DFT code, r²SCAN DFPT Γ-point phonons, permittivity and Born charges with their ground state (3 atoms, 6×6×6 k-mesh, 6×6×6 k-mesh for the density and further k-points of its own for the field's response): 6 s on 4 vCPUs (AMD EPYC).", "pydefect, finite-size charge corrections, 14 runs: 2 to 4 s each on 4 vCPUs, summing to 34 s.", "Its runs, timed or not, include those on the perfect crystal, and the semilocal search for the defect's structures."]}}